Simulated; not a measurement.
{"formula": "Na2Li(NH2)3", "space_group": "P4_2/m", "property": "point defect", "of": {"defect": "Tb on Na's site", "site": ["Na", "2a", 0, 0, 0]}, "method": {"name": "r²SCAN supercell at one k-point, searched from several starting structures in PBEsol, corrected for its size, and set against HSE06's band edges, with the 4f electrons of Tb held in the core, as many as Tb³⁺ has", "program": "VASP 6.6.1, with our DFT code for the band edges and the permittivity, and pydefect 0.10.1 for the correction", "known_error": "This sort of defect wasn't checked systematically, but donors' levels deeper than 0.1 eV were 0.4 eV from measured ones on average, and anion vacancies' 0.6 eV; any level at which the 4f shell of Tb gains or loses an electron is missing, and so is any charge that needs one; formation energies were 0.5 eV off for Schottky and Frenkel pairs, nearly all in halides, and a like calculation of neutral oxygen vacancies was 0.8 eV off."}, "notes": ["Charges from +2 to 0 were calculated, in a supercell of 96 atoms whose images lie 8.8 Å apart. There, at one mean-value k-point, away from Γ, VASP relaxed twelve defect structures with PBEsol, and then, with r²SCAN, the best at each charge that the defect held. A relaxation stops, often at its first step in the second functional, once it is predicted to gain under 4 meV more in the first or 8 meV in the second, and that gain is counted. One that runs out of steps may have up to 50 meV left. The size correction (after Kumagai and Oba) uses a static permittivity of 14.7 to 16.1 by axis. Of three sites it is on the one that is lowest at a charge of +2, by 0.02 and 0.08 eV in PBEsol. Its other charges were started only there, and on another site its levels may differ.", "The remaining notes are on the crystal's structure and ground state.", "The gap in r²SCAN is typically 20 to 30% too narrow, by our tests."], "caution": "Some of these results are doubtful; see the notes after them.", "values": {"host_band_gap_eV": 3.99, "stable_charges": [2, 1, 0], "further_charges_may_be_stable": true, "transition_levels": [{"charges": "+2/+1", "above_valence_band_eV": 3.88, "below_conduction_band_eV": 0.11, "kind": "shallow donor"}, {"charges": "+1/0", "above_valence_band_eV": 3.96, "below_conduction_band_eV": 0.03, "kind": "shallow donor"}], "formation_energy_with_fermi_level_at_valence_band_top_eV": {"+2": -4.97, "+1": -1.09, "0": 2.87}, "formation_energy_with_fermi_level_in_mid_gap_eV": -0.98, "growth_for_these_energies": {"chemical_potentials_from_elements_at_0_K_eV": {"Tb": -2.86, "Na": -0.46}, "in_equilibrium_with": ["solid NH₃ from the Materials Project", "solid NaH from the Materials Project", "solid TbN from the Materials Project", "solid LiNH₂ from the Materials Project"]}}, "structure": {"cell": {"a": 6.2, "c": 10.866}, "sites": [["Na", "2a", 0, 0, 0], ["Na", "2f", 0.5, 0.5, 0.25], ["Na", "4i", 0, 0.5, 0.1425], ["Li", "4j", 0.3578, 0.3473, 0], ["N", "4j", 0.2742, 0.6607, 0], ["N", "8k", 0.2015, 0.7236, 0.3389], ["H", "8k", 0.0557, 0.6554, 0.3586], ["H", "8k", 0.1652, 0.1627, 0.2266], ["H", "8k", 0.2432, 0.3082, 0.4263]], "relaxed_in": "r²SCAN", "starting_structure": "a calculated one from the Materials Project"}, "ground_state": {"method": "r²SCAN", "program": "our DFT code", "energy_above_hull_meV_per_atom": 0, "magnetic_order": "none"}, "notes_on_the_results": {"notes": ["Aligned by the mean electrostatic potential, HSE06's valence-band top lies 0.65 eV below r²SCAN's, and its conduction-band bottom 0.21 eV above r²SCAN's, whose gap is 3.13 eV with the supercell's settings. Unless it is said below, a deep level stays put while those edges move, so its depth changes by that edge's shift.", "The level (+2/+1) is shallow: no deeper state of its electron was found by a search that began in PBEsol, and a hydrogen-like model with a calculated band mass of 0.47 free-electron masses binds it by roughly 0.11 eV. The level (+1/0) is shallow: no deeper state of its electron was found by a search that began in PBEsol, and a hydrogen-like model with a calculated band mass of 0.47 free-electron masses binds it by roughly 0.026 eV.", "At a charge of +2, it has 6 N at 2.45 to 2.48 Å, 16 H at 2.76 to 3.31 Å, 2 Li at 3.16 Å and 4 Na at 3.59 Å, where Na had 16 H at 2.56 to 3.30 Å, 6 N at 2.70 to 2.75 Å, 2 Li at 3.09 Å and 4 Na at 3.47 Å.", "By these energies the crystal can't form from H₂ and N₂ at 1000 K and 1 bar (−0.71 eV for H and −1.03 eV for N), so the growth that needs the least of those gases is taken, whether or not it is the best.", "The 4f electrons of Tb are held in the core, so any band edge, level or trapping that they would bring is left out. No run was made at a negative charge, since the search stops where PBEsol shows no level of the defect's own for more electrons, so such a state isn't ruled out.", "With the Fermi level less than 2.48 eV above the valence-band top its energy is below zero, so it would form until it had pushed the Fermi level back.", "Only the nearest neighbours are listed, so longer bonds may be left out. HSE06 often makes so wide a gap too narrow, by a few tenths of an eV or, in the widest, by over 2 eV, so levels may lie further from one edge or both than is given, and one just inside the true gap may be missed. The edges' error also passes into the formation energies of charged states, and of those with a shallow or localised carrier."]}, "run_times": {"this_property": ["Our DFT code, r²SCAN single point (48 atoms, 36 k-points): 14 s on 4 vCPUs (Intel Xeon).", "Our DFT code, HSE06 single point with band energies (48 atoms, 18 k-points, bands at 1 k-point): 89 s on 16 vCPUs (Intel Xeon).", "Our DFT code, r²SCAN single point with band energies (48 atoms, 75 k-points, bands at 4 k-points): 7 s on 16 vCPUs (Intel Xeon).", "Our DFT code, r²SCAN DFPT Γ-point phonons, permittivity and Born charges with their ground state (48 atoms, 36 k-points, further k-points of its own for the field's response): 76 s on 16 vCPUs (AMD EPYC).", "pydefect, finite-size charge corrections, 8 runs: 2 s each on 4 vCPUs, summing to 16 s.", "Its runs, timed or not, include those on the perfect crystal, and any on an element, but not those behind its hull of competing phases."]}}